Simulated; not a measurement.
{"formula": "TiV2C3", "space_group": "C2/m", "property": "relaxed structure and formation energy", "method": {"name": "r²SCAN", "program": "dft", "known_error": "On alloys and other crystals with few anions or none in our tests, it missed measured formation enthalpies by 0.05 eV per atom and volumes by 1.5% on average. Its competing phases and elements may have used one too. Put on one zero, their energies agreed within 0.13 meV per atom in nine of ten, but about one magnetic run in fifty ended in another state."}, "notes": ["A learned potential took the relaxation's first steps, and DFT finished it. No distortion of lower symmetry was looked for, except any that an order of spins or orbitals brings, so the crystal may be unstable against one.", "The hull is built from a list of measured and predicted phases of these elements, in the same method. Most of those were relaxed by a learned potential and then loosely by DFT, which in a few left the potential's cell as it was.", "In our tests the cohesive energies of 22 transition metals missed by 0.4 eV per atom on average, and a compound carries its elements' errors in proportion.", "The states at the Fermi level are averaged over about 0.1 eV.", "A label such as V1 counts that element's sites, in the structure's order.", "The formation energy is relative to ω-Ti (lower in r²SCAN than its usual form), bcc V and graphite.", "Our list of phases has no other structure of this formula, so none was compared."], "structure": {"cell": {"a": 5.143, "b": 8.907, "c": 5.15, "beta": 109.42}, "sites": [["Ti", "4g", 0, 0.3332, 0], ["V", "2a", 0, 0, 0], ["V", "2d", 0, 0.5, 0.5], ["V", "4h", 0, 0.168, 0.5], ["C", "4i", 0.2438, 0, 0.742], ["C", "8j", 0.25, 0.1649, 0.2554]], "relaxed_in": "r²SCAN", "before_relaxation": {"source": "a calculated one from the Alexandria database", "space_group": "C2/m", "cell": {"a": 5.16, "b": 8.939, "c": 5.172, "beta": 109.42}, "sites": [["Ti", "4g", 0, 0.3332, 0], ["V", "2a", 0, 0, 0], ["V", "2d", 0, 0.5, 0.5], ["V", "4h", 0, 0.1686, 0.5], ["C", "4i", 0.244, 0, 0.7423], ["C", "8j", 0.25, 0.1649, 0.2552]]}}, "values": {"formation_energy_eV_per_atom": -0.687, "energy_above_hull_meV_per_atom": 44, "cohesive_energy_eV_per_atom": 6.83, "band_gap_eV": 0.0, "states_at_fermi_level_per_eV_per_atom": 0.46, "unenhanced_sommerfeld_coefficient_mJ_per_K2_per_mol_of_atoms": 1.08, "density_g_per_cm3": 5.55, "volume_Å3_per_atom": 9.27, "magnetic_order": "none", "dimensions_of_bonding": 3, "is_polar": false, "nearest_neighbours_Å": {"V–C": 2.08, "Ti–C": 2.12}, "neighbours": {"Ti": "6 C (4 at 2.12 and 2 at 2.13 Å), 9 V at 2.97 Å and 3 Ti at 2.97 Å [TiC₆ octahedron]", "V1": "6 C (4 at 2.10 and 2 at 2.11 Å), 6 Ti at 2.97 Å and 6 V (2 at 2.97 and 4 at 2.98 Å) [VC₆ octahedron]", "V2": "6 C (4 at 2.08 and 2 at 2.09 Å), 8 V (2 at 2.96, 2 at 2.97 and 4 at 2.98 Å) and 4 Ti at 2.97 Å [VC₆ octahedron]", "V3": "6 C (4 at 2.08 and 2 at 2.09 Å), 8 V (3 at 2.96, 4 at 2.98 and 1 at 2.99 Å) and 4 Ti at 2.97 Å [VC₆ octahedron]", "C1": "4 V (2 at 2.08, 1 at 2.09 and 1 at 2.11 Å) and 2 Ti at 2.13 Å", "C2": "4 V (2 at 2.08, 1 at 2.09 and 1 at 2.10 Å) and 2 Ti at 2.12 Å"}, "lowest_mixture_of_other_formulas": [{"formula": "V6C5", "space_group": "P3_112", "share_of_atoms": 0.611, "formation_energy_eV_per_atom": -0.662, "structure_is_from": "the Materials Project"}, {"formula": "TiC", "space_group": "Fm-3m", "share_of_atoms": 0.333, "formation_energy_eV_per_atom": -0.98, "structure_is_from": "the Materials Project"}, {"formula": "C", "share_of_atoms": 0.056}], "energy_above_that_mixture_meV_per_atom": 44}, "notes_on_the_results": {"notes": ["No lower state came from starting with parallel or opposed spins."]}, "run_times": {"relaxation_and_ground_state": ["The learned potential PET-OMat, first guess at the structure, which DFT may not use (12 atoms): 8 s on 4 vCPUs (Intel Xeon).", "r²SCAN single point, 2 runs (12 atoms): 9 s (288 k-points, light settings) and 11 s (84 k-points, spin-polarised) on 4 vCPUs (AMD EPYC).", "r²SCAN single point, 10 runs: from 8 s (12 atoms, 288 k-points, spin-polarised, light settings) to 18 s (24 atoms, 144 k-points, spin-polarised, light settings) on 16 vCPUs (AMD EPYC), summing to 1.8 min.", "r²SCAN relaxation (12 atoms, 360 k-points, 6 steps): 10 s on 16 vCPUs (AMD EPYC).", "r²SCAN single point with band energies (12 atoms, 448 k-points, bands at 631 k-points): 14 s on 16 vCPUs (AMD EPYC).", "Together these used 37 vCPU-minutes."]}}